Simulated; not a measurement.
{"formula": "AcFeTh2N5", "space_group": "I4/mcm", "property": "electric field gradients and quadrupole couplings", "method": {"name": "r²SCAN", "program": "dft", "known_error": "In our tests on 74 crystals, none a known magnet or with a U, 83 quadrupole couplings lay typically 10% from the measured ones, but small ones can be far off, and in four salts with nearly degenerate d orbitals Fe's Mössbauer splittings were mostly 1.6 to 3 times too large."}, "notes": ["The gradients are for atoms at rest. Vzz is the tensor's principal value of largest size. A coupling is the size of eQVzz/h, for the isotope's tabulated quadrupole moment Q (Stone, IAEA, INDC(NDS)-0833, 2021). A site's number counts its element's sites in the structure's order.", "Spin–orbit coupling is left out, which can move the gradients at and beside Th. In our tests it moved some heavy elements' by next to nothing, and Bi's in Bi₂Se₃ by over half.", "We haven't compared a gradient at Ac and Th with measurement, so the known error doesn't cover it.", "The remaining notes are on the crystal's structure and ground state.", "r²SCAN can give a metal moments that are too large, or that the real one lacks, and can choose the wrong order."], "caution": "Some of these results are doubtful; see the notes after them.", "structure": {"cell": {"a": 6.869, "c": 11.387}, "sites": [["Fe", "4b", 0, 0.5, 0.25], ["Ac", "4a", 0, 0, 0.25], ["Th", "8h", 0.1768, 0.6768, 0], ["N", "4c", 0, 0, 0], ["N", "16l", 0.1411, 0.6411, 0.3598]], "relaxed_in": "r²SCAN", "starting_structure": "a calculated one from the Alexandria database"}, "values": {"sites": {"Fe": {"Vzz_1e21_V_per_m2": 8.87, "asymmetry": 0.07}, "Ac": {"Vzz_1e21_V_per_m2": -15.0, "asymmetry": 0.36}, "Th": {"Vzz_1e21_V_per_m2": -29.7, "asymmetry": 0.45, "isotope": "229Th", "quadrupole_coupling_size_MHz": 2235, "highest_NQR_line_MHz": 646}, "N1": {"Vzz_1e21_V_per_m2": 1.52, "asymmetry": 0.81, "Vzz_axis": "along c", "isotope": "14N", "quadrupole_coupling_size_MHz": 0.751, "highest_NQR_line_MHz": 0.714}, "N2": {"Vzz_1e21_V_per_m2": -2.07, "asymmetry": 0.71, "isotope": "14N", "quadrupole_coupling_size_MHz": 1.02, "highest_NQR_line_MHz": 0.948}}}, "ground_state": {"method": "r²SCAN", "program": "dft", "energy_above_hull_meV_per_atom": 35, "magnetic_order": "antiferromagnetic"}, "notes_on_the_results": {"notes": ["By Löwdin's projections, N1's p orbital along the axis of Vzz holds 1.35 electrons, and the two across it 1.37 each on average; N2's p orbital along the axis of Vzz holds 1.42 electrons, and the two across it 1.36 each on average. These counts move charge from anions to cations, so they compare only between sites with like neighbours, and to about 0.03 electron. In our tests an imbalance of under 0.2 electron followed the gradient poorly.", "At Fe, Ac and Th, a coarser mesh of k-points may change the gradient by up to a quarter, or by 0.04 × 10²¹ V/m² where it is small.", "The gradients are those of the magnetic state, whose order, uneven filling of the orbitals or slight distortion can give a site a gradient or an asymmetry that the structure's symmetry forbids. Where it makes a site's atoms differ, the largest is given. Vzz runs from −2.07 to +1.92 at N2 and from −29.7 to −26.8 at Th. An NQR line leaves out the hyperfine field of that order, which would split it.", "Where the asymmetry is near 1, Vzz's sign and axis say little.", "The remaining notes are on the crystal's structure and ground state.", "A distortion to a lower symmetry strains the crystal by up to 1.2% and shifts atoms by up to 0.03 Å, which is averaged out in the structure that is given."]}, "run_times": {"this_property": ["r²SCAN single point with electric field gradients, 2 runs (36 atoms, spin-polarised): 2.0 min (192 k-points) and 3.7 min (108 k-points) on 16 vCPUs.", "r²SCAN single point (36 atoms, 216 k-points, spin-polarised): 3.7 min on 16 vCPUs (AMD EPYC).", "Together these used 2.5 vCPU-hours."]}}